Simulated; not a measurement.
{"formula": "Sc2HfVO6", "space_group": "R3", "property": "Bader charges", "method": {"name": "r²SCAN+U (U = 1 eV on V), with Bader's analysis of the density", "program": "our DFT code", "known_error": "In our tests on over 100 crystals, our DFT code's and VASP's mean charges of an element differed by 0.01 e in the median, and by about 0.3 e at most, in perchlorates, where our DFT code's match a calculation with all the electrons."}, "notes": ["A Bader charge is not an oxidation state: in a salt it's usually smaller, and in an alloy it also counts how the atoms share the space.", "Our own script averages the atoms' charges, and gives any maximum of the density on a bond between two like atoms of a non-metal or metalloid to those atoms.", "The values leave out spin–orbit coupling.", "The remaining notes are on the crystal's structure and ground state.", "In our tests on oxides, the gap in r²SCAN with a U missed measured ones by 0.5 eV on average, and was about as often too wide as too narrow.", "r²SCAN+U can choose the wrong magnetic order, or give one to a crystal that really has none."], "structure": {"cell": {"a": 5.333, "c": 14.326}, "sites": [["Sc", "3a", 0, 0, 0], ["Sc", "3a", 0, 0, 0.4956], ["Hf", "3a", 0, 0, 0.2076], ["V", "3a", 0, 0, 0.7025], ["O", "9b", 0.0061, 0.7091, 0.1052], ["O", "9b", 0.0312, 0.3581, 0.2695]], "relaxed_in": "r²SCAN+U (U = 1 eV on V)", "starting_structure": "a calculated one from the Alexandria database"}, "values": {"mean_charges_e": {"Sc": 2.08, "Hf": 2.66, "V": 1.57, "O": -1.4}, "mean_basin_volumes_Å3": {"Sc": 8.6, "Hf": 10.1, "V": 10.2, "O": 13.4}}, "ground_state": {"method": "r²SCAN+U", "program": "our DFT code", "energy_above_hull_meV_per_atom": 47, "magnetic_order": "antiferromagnetic"}, "run_times": {"this_property": ["Our DFT code, r²SCAN+U single point with Bader charges (20 atoms, 200 k-points, spin-polarised): 1.8 min on 16 vCPUs (AMD EPYC)."]}}